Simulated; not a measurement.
{"material": "YGa₂ on Ge(111)", "family": "metallic compounds on silicon and germanium", "design": {"semiconductor": "Ge", "face": "(111)", "contact": "YGa2"}, "name": "YGa₂ on Ge(111)", "semiconductor": "Ge", "semiconductor_face": "(111)", "contact": "YGa2", "contact_structure": "relaxed from COD 1523117", "contact_space_group": "P6/mmm", "spin": "none, so any magnetic order is left out", "terminating_element": null, "segregated_element": null, "method": "Periodic cells of alternating semiconductor and contact, each with two interfaces and its own orientation of the contact, which takes the strain. The learned potential PET-MAD chose each cell's endings and arrangement. Our DFT code then relaxed all but the semiconductor's middle in r²SCAN (PAW, 480 eV). A barrier joins r²SCAN's Fermi level to the bulk's HSE06 band edges through the electrostatic potential in that middle, with spin–orbit coupling in the valence edge. It and the interface energy are means of the cell's two interfaces. The interface energy is against the bulk semiconductor and the strained contact, whose strain energy is the learned potential's, at the chemical potentials given, which are in the middle of any range that is left free, and against the pure element for any added atoms. That with no reservoir has each cell at the potentials that favour it least, of those that the two crystals allow. A relaxation has settled once its forces are under 0.12 eV/Å and the next step promises under 0.03 eV, or once they are under 0.35 eV/Å and two steps have gained under 0.03 eV.", "check_against_measurements": {"summary": "This method failed its comparison with measurements on such contacts. Against published barriers of 12 compound contacts on Si and Ge, half of them sputtered nitrides and most with one reading, it was 0.30 eV off (root mean square). The difference between two contacts was 0.36 eV off, which is worse than the 0.26 eV of predicting none, and had the right sign in only 7 of 18 pairs that differ by 0.2 eV or more. Three of the nitrides, including the worst miss, had an amorphous layer at the interface, which the calculation lacks, but it fails without them too. SiGe and interface energies are unchecked. So these values are this method's, and aren't known to be a real contact's.", "properties": {}}, "known_limit": "In the comparison with measurements, six of the seven contacts on Ge whose electron barriers were calculated under 0.35 eV measure 0.49 to 0.60 eV. So a low calculated electron barrier on Ge, or a high one for holes, is probably not a real contact's.", "notes": ["every interface is clean and at 0 K; the search lets the outer 3 to 4 Å of each crystal mix, which for a reactive metal can take up most or all of the contact, as that may be only 11 Å thick", "the search is short and can miss the lowest arrangement, and the barriers have no image lowering or band bending", "the k-mesh is shifted to leave out the zone's centre, so states at a band's very edge aren't sampled; a negative barrier means that the Fermi level lies in the band, and its size is rough", "VASP supplied the band edges' small steps from the k-mesh to the true extrema, and the spin–orbit shift"], "caution": "Some of these results are doubtful; see the notes after them.", "electron_barrier_eV": 0.37, "hole_barrier_eV": 0.28, "hse06_band_gap_eV": 0.65, "interface_energy_J_per_m2": 0.08, "interface_energy_with_no_reservoir_J_per_m2": 0.88, "values_are": "means over the cells", "cells_without_a_result": 0, "barrier_standard_error_eV": 0.1, "barrier_standard_error_is": "from the difference between a cell's two interfaces", "chemical_potentials_against_the_elements_eV": {"Ge": 0.0, "Y": -1.18, "Ga": -0.59}, "cells": [{"contact_face": "(0001)", "contact_strains_percent": [-3.9, -3.9], "area_angstrom2": 41.8, "formula": "Ga18Ge48Y12", "electron_barrier_eV": 0.19, "hole_barrier_eV": 0.46, "interface_energy_J_per_m2": -0.11, "k_mesh": [4, 4, 1], "largest_force_eV_per_angstrom": 0.054, "relaxation_settled": true, "thickest_mixed_layer_angstrom": 0.0, "contact_atoms": 30, "contact_atoms_over_3.6_angstrom_from_the_semiconductors": 24, "structure_from_the_learned_potential": {"lattice_angstrom": [[0.0, 6.951, 0.0], [-6.02, -3.476, 0.0], [1.988, 3.477, 40.929]], "species": ["Ga", "Ga", "Ga", "Ga", "Ga", "Ga", "Y", "Y", "Y", "Ge", "Ge", "Ge", "Ge", "Ge", "Ge", "Ge", "Ge", "Ge", "Ge", "Ge", "Ge", "Ge", "Ge", "Ge", "Ge", "Ge", "Ge", "Ge", "Ge", "Ge", "Ge", "Ge", "Ge", "Ge", "Ge", "Ge", "Ge", "Ge", "Ge", "Ge", "Ge", "Ge", "Ge", "Ge", "Ge", "Ge", "Ge", "Ge", "Ge", "Ge", "Ge", "Ge", "Ge", "Ge", "Ge", "Ge", "Ge", "Y", "Y", "Y", "Ga", "Ga", "Ga", "Ga", "Ga", "Ga", "Y", "Y", "Y", "Ga", "Ga", "Ga", "Ga", "Ga", "Ga", "Y", "Y", "Y"], "cartesian_positions_angstrom": [[-6.009, -1.16, -16.413], [-4.002, 2.315, -16.413], [-1.995, 5.791, -16.413], [-1.995, 1.157, -15.933], [-6.009, 1.157, -15.933], [-4.002, 4.633, -15.933], [-1.994, 3.476, -14.077], [-4.0, 0.001, -14.077], [-6.007, 3.476, -14.077], [-3.998, 2.315, -12.074], [-1.992, 5.79, -12.074], [-6.005, -1.161, -12.074], [-3.998, -0.002, -11.057], [-1.991, 3.474, -11.057], [-6.005, 3.474, -11.057], [-2.0, 3.474, -8.611], [-4.006, -0.001, -8.611], [-6.012, 3.474, -8.611], [-6.014, 1.157, -7.792], [-2.0, 1.157, -7.792], [-4.007, 4.633, -7.792], [-2.007, 1.158, -5.325], [-4.013, -2.317, -5.325], [0.0, 4.634, -5.325], [0.0, 2.317, -4.506], [-2.007, 5.793, -4.506], [-4.013, 2.317, -4.506], [0.0, 2.317, -2.048], [-2.007, -1.158, -2.048], [-4.013, 2.317, -2.048], [-4.013, 0.0, -1.229], [0.0, 6.951, -1.229], [-2.007, 3.476, -1.229], [-4.013, 0.0, 1.229], [0.0, 0.0, 1.229], [-2.007, 3.476, 1.229], [-2.007, 1.158, 2.048], [-4.013, 4.634, 2.048], [0.0, 4.634, 2.048], [-2.007, 1.158, 4.506], [-4.013, -2.317, 4.506], [0.0, 4.634, 4.506], [0.0, 2.317, 5.325], [-2.007, 5.793, 5.325], [-4.013, 2.317, 5.325], [-6.025, -1.157, 7.79], [-2.012, -1.158, 7.79], [-4.019, 2.318, 7.791], [-2.013, 3.476, 8.61], [-4.019, 0.001, 8.61], [-6.027, 3.477, 8.61], [-4.027, 0.001, 11.058], [-0.013, 0.001, 11.058], [-2.02, 3.477, 11.058], [-2.021, 1.158, 12.068], [-4.028, -2.317, 12.068], [-0.015, 4.634, 12.068], [-4.031, -0.0, 14.077], [-2.024, 3.475, 14.077], [-0.017, -0.001, 14.077], [-0.015, 2.316, 15.935], [-4.028, 2.316, 15.935], [-2.021, -1.16, 15.935], [-4.028, -2.318, 16.416], [-2.021, 1.158, 16.416], [-0.014, 4.633, 16.415], [-2.019, 3.476, 18.323], [-4.025, 0.0, 18.323], [-6.032, -3.476, 18.323], [-6.031, -1.159, 20.263], [-2.017, 1.158, 20.669], [-2.017, -1.159, 20.263], [-4.024, -2.318, 20.669], [-4.024, 2.316, 20.263], [-6.03, 1.158, 20.669], [-2.015, 3.476, 22.609], [-4.022, 0.001, 22.609], [-6.029, -3.475, 22.609]]}, "structure_relaxed_in_r2scan": {"lattice_angstrom": [[0.0, 6.951, 0.0], [-6.02, -3.476, 0.0], [1.973, 3.483, 40.868]], "species": ["Ga", "Ga", "Ga", "Ga", "Ga", "Ga", "Y", "Y", "Y", "Ge", "Ge", "Ge", "Ge", "Ge", "Ge", "Ge", "Ge", "Ge", "Ge", "Ge", "Ge", "Ge", "Ge", "Ge", "Ge", "Ge", "Ge", "Ge", "Ge", "Ge", "Ge", "Ge", "Ge", "Ge", "Ge", "Ge", "Ge", "Ge", "Ge", "Ge", "Ge", "Ge", "Ge", "Ge", "Ge", "Ge", "Ge", "Ge", "Ge", "Ge", "Ge", "Ge", "Ge", "Ge", "Ge", "Ge", "Ge", "Y", "Y", "Y", "Ga", "Ga", "Ga", "Ga", "Ga", "Ga", "Y", "Y", "Y", "Ga", "Ga", "Ga", "Ga", "Ga", "Ga", "Y", "Y", "Y"], "cartesian_positions_angstrom": [[-6.003, -1.164, -16.414], [-3.997, 2.312, -16.414], [-1.99, 5.788, -16.414], [-1.994, 1.155, -15.917], [-6.007, 1.155, -15.917], [-4.0, 4.631, -15.917], [-1.989, 3.47, -14.079], [-3.995, -0.006, -14.079], [-6.002, 3.47, -14.079], [-4.014, 2.32, -12.036], [-2.007, 5.796, -12.036], [-6.02, -1.155, -12.036], [-4.01, 0.001, -11.036], [-2.003, 3.477, -11.036], [-6.016, 3.477, -11.036], [-2.01, 3.48, -8.595], [-4.017, 0.004, -8.595], [-6.024, 3.48, -8.595], [-6.015, 1.158, -7.787], [-2.002, 1.158, -7.787], [-4.008, 4.633, -7.787], [-2.007, 1.158, -5.325], [-4.013, -2.317, -5.325], [0.0, 4.634, -5.325], [0.0, 2.317, -4.506], [-2.007, 5.793, -4.506], [-4.013, 2.317, -4.506], [0.0, 2.317, -2.048], [-2.007, -1.158, -2.048], [-4.013, 2.317, -2.048], [-4.013, 0.0, -1.229], [0.0, 6.951, -1.229], [-2.007, 3.476, -1.229], [-4.013, 0.0, 1.229], [0.0, 0.0, 1.229], [-2.007, 3.476, 1.229], [-2.007, 1.158, 2.048], [-4.013, 4.634, 2.048], [0.0, 4.634, 2.048], [-2.007, 1.158, 4.506], [-4.013, -2.317, 4.506], [0.0, 4.634, 4.506], [0.0, 2.317, 5.325], [-2.007, 5.793, 5.325], [-4.013, 2.317, 5.325], [-6.026, -1.159, 7.789], [-2.013, -1.158, 7.789], [-4.019, 2.317, 7.789], [-2.003, 3.47, 8.597], [-4.01, -0.006, 8.597], [-6.016, 3.469, 8.597], [-4.018, -0.004, 11.041], [-0.005, -0.004, 11.041], [-2.012, 3.472, 11.041], [-2.007, 1.152, 12.041], [-4.014, -2.324, 12.041], [-0.001, 4.627, 12.041], [-4.031, 0.003, 14.089], [-2.024, 3.478, 14.089], [-0.018, 0.003, 14.089], [-0.012, 2.316, 15.929], [-4.025, 2.316, 15.929], [-2.019, -1.159, 15.929], [-4.029, -2.316, 16.429], [-2.022, 1.16, 16.429], [-0.016, 4.635, 16.429], [-2.021, 3.476, 18.31], [-4.028, 0.0, 18.31], [-6.034, -3.476, 18.31], [-6.033, -1.159, 20.279], [-2.025, 1.161, 20.611], [-2.019, -1.159, 20.279], [-4.031, -2.314, 20.611], [-4.026, 2.317, 20.279], [-6.038, 1.161, 20.611], [-2.023, 3.478, 22.576], [-4.03, 0.002, 22.576], [-6.037, -3.474, 22.576]]}}, {"contact_face": "(11-20)", "contact_strains_percent": [-3.0, -3.9], "area_angstrom2": 55.8, "formula": "Ga23Ge64Y16", "electron_barrier_eV": 0.53, "hole_barrier_eV": 0.13, "interface_energy_J_per_m2": 0.05, "rough_electron_barriers_at_the_semiconductors_upper_and_lower_faces_from_the_field_in_its_middle_eV": [0.26, 0.8], "k_mesh": [4, 4, 1], "largest_force_eV_per_angstrom": 0.075, "relaxation_settled": true, "thickest_mixed_layer_angstrom": 2.3, "contact_atoms": 39, "contact_atoms_over_3.6_angstrom_from_the_semiconductors": 21, "structure_from_the_learned_potential": {"lattice_angstrom": [[8.027, 0.0, 0.0], [-4.013, 6.951, 0.0], [-2.017, 2.667, 40.405]], "species": ["Ga", "Ga", "Ga", "Ga", "Y", "Y", "Y", "Y", "Ge", "Ge", "Ge", "Ga", "Ge", "Ge", "Y", "Y", "Ge", "Ge", "Ge", "Ge", "Ge", "Ge", "Ge", "Ge", "Ge", "Ge", "Ge", "Ge", "Ge", "Ge", "Ge", "Ge", "Ge", "Ge", "Ge", "Ge", "Ge", "Ge", "Ge", "Ge", "Ge", "Ge", "Ge", "Ge", "Ge", "Ge", "Ge", "Ge", "Ge", "Ge", "Ge", "Ge", "Ge", "Ge", "Ge", "Ge", "Ge", "Ge", "Ge", "Ge", "Ge", "Ge", "Ge", "Ge", "Ge", "Ge", "Ge", "Ge", "Ge", "Ge", "Ge", "Ge", "Ge", "Ge", "Ga", "Ga", "Y", "Y", "Ge", "Ga", "Y", "Y", "Ga", "Ga", "Ga", "Y", "Y", "Ga", "Ga", "Ga", "Ga", "Y", "Y", "Ga", "Ga", "Ga", "Ga", "Y", "Y", "Ga", "Ga", "Ga", "Ga"], "cartesian_positions_angstrom": [[4.012, 2.81, -15.755], [0.0, 2.788, -15.725], [-0.005, 5.174, -15.61], [4.006, 5.196, -15.548], [2.005, 0.464, -15.62], [6.014, 0.467, -15.621], [-1.992, 3.871, -13.659], [1.986, 3.872, -13.659], [4.006, 1.606, -13.634], [-0.008, 1.529, -13.61], [-0.001, 6.092, -13.285], [4.011, 6.029, -13.21], [0.001, 2.636, -11.398], [4.014, 2.613, -11.378], [6.021, 0.316, -11.358], [2.005, 0.315, -11.361], [2.014, 4.088, -10.81], [-2.013, 4.088, -10.81], [4.018, 6.923, -8.896], [0.004, 6.919, -8.896], [-2.005, 3.515, -8.439], [2.01, 3.515, -8.439], [6.023, 1.11, -7.858], [2.012, 1.11, -7.858], [4.015, 4.727, -7.733], [0.002, 4.726, -7.734], [2.007, 1.158, -5.325], [0.0, 4.634, -5.325], [6.02, 1.158, -5.325], [4.013, 4.634, -5.325], [4.013, 2.317, -4.506], [2.007, 5.793, -4.506], [0.0, 2.317, -4.506], [-2.007, 5.793, -4.506], [4.013, 2.317, -2.048], [2.007, 5.793, -2.048], [0.0, 2.317, -2.048], [-2.007, 5.793, -2.048], [-2.007, 3.476, -1.229], [-4.013, 6.951, -1.229], [2.007, 3.476, -1.229], [0.0, 6.951, -1.229], [6.02, 3.476, 1.229], [4.013, 6.951, 1.229], [2.007, 3.476, 1.229], [0.0, 6.951, 1.229], [0.0, 4.634, 2.048], [2.007, 1.158, 2.048], [4.013, 4.634, 2.048], [6.02, 1.158, 2.048], [0.0, 4.634, 4.506], [2.007, 1.158, 4.506], [4.013, 4.634, 4.506], [6.02, 1.158, 4.506], [2.007, 5.793, 5.325], [4.013, 2.317, 5.325], [-2.007, 5.793, 5.325], [0.0, 2.317, 5.325], [2.002, 5.786, 7.779], [4.039, 2.334, 7.79], [-0.036, 2.333, 7.79], [-2.011, 5.785, 7.8], [2.0, 3.459, 8.539], [4.015, 0.007, 8.602], [-0.013, 0.006, 8.602], [-2.011, 3.496, 8.715], [1.995, 3.448, 10.963], [0.003, 6.866, 11.064], [3.988, 6.865, 11.064], [-2.017, 3.492, 11.232], [1.995, 1.123, 11.893], [6.009, 1.127, 11.962], [3.912, 4.576, 12.082], [0.078, 4.578, 12.085], [1.994, 4.439, 13.94], [1.982, 2.029, 14.204], [0.038, 6.759, 14.21], [3.945, 6.755, 14.214], [5.998, 2.175, 14.266], [-2.027, 5.331, 15.969], [-0.032, 3.12, 16.259], [4.015, 3.124, 16.256], [1.981, 5.404, 16.202], [1.993, 0.782, 16.282], [6.006, 0.812, 16.308], [-0.023, 6.61, 18.344], [4.005, 6.611, 18.344], [-2.024, 4.369, 18.266], [1.991, 4.311, 18.353], [6.001, 1.989, 18.402], [1.989, 1.956, 18.391], [4.001, 3.136, 20.485], [-0.017, 3.135, 20.485], [1.991, 0.828, 20.514], [6.004, 0.845, 20.518], [-2.025, 5.421, 20.45], [1.988, 5.443, 20.471], [3.998, 6.614, 22.633], [-0.011, 6.614, 22.631], [1.99, 4.301, 22.577], [-2.022, 4.304, 22.58], [1.99, 1.954, 22.633], [6.003, 1.945, 22.656]]}, "structure_relaxed_in_r2scan": {"lattice_angstrom": [[8.027, 0.0, 0.0], [-4.013, 6.951, 0.0], [-2.02, 2.643, 40.408]], "species": ["Ga", "Ga", "Ga", "Ga", "Y", "Y", "Y", "Y", "Ge", "Ge", "Ge", "Ga", "Ge", "Ge", "Y", "Y", "Ge", "Ge", "Ge", "Ge", "Ge", "Ge", "Ge", "Ge", "Ge", "Ge", "Ge", "Ge", "Ge", "Ge", "Ge", "Ge", "Ge", "Ge", "Ge", "Ge", "Ge", "Ge", "Ge", "Ge", "Ge", "Ge", "Ge", "Ge", "Ge", "Ge", "Ge", "Ge", "Ge", "Ge", "Ge", "Ge", "Ge", "Ge", "Ge", "Ge", "Ge", "Ge", "Ge", "Ge", "Ge", "Ge", "Ge", "Ge", "Ge", "Ge", "Ge", "Ge", "Ge", "Ge", "Ge", "Ge", "Ge", "Ge", "Ga", "Ga", "Y", "Y", "Ge", "Ga", "Y", "Y", "Ga", "Ga", "Ga", "Y", "Y", "Ga", "Ga", "Ga", "Ga", "Y", "Y", "Ga", "Ga", "Ga", "Ga", "Y", "Y", "Ga", "Ga", "Ga", "Ga"], "cartesian_positions_angstrom": [[4.05, 2.826, -15.757], [0.029, 2.817, -15.745], [-0.042, 5.187, -15.656], [3.989, 5.201, -15.63], [2.012, 0.503, -15.633], [6.006, 0.49, -15.633], [-1.99, 3.905, -13.653], [1.995, 3.9, -13.657], [4.004, 1.64, -13.61], [-0.008, 1.597, -13.604], [0.016, 6.133, -13.36], [4.028, 6.116, -13.351], [0.004, 2.648, -11.367], [4.019, 2.636, -11.348], [6.027, 0.324, -11.333], [2.023, 0.322, -11.334], [2.016, 4.115, -10.798], [-2.007, 4.113, -10.793], [4.035, 6.889, -8.892], [0.021, 6.884, -8.89], [-2.017, 3.476, -8.43], [1.997, 3.478, -8.433], [6.038, 1.077, -7.854], [2.025, 1.079, -7.855], [3.998, 4.696, -7.734], [-0.015, 4.693, -7.733], [2.007, 1.158, -5.325], [0.0, 4.634, -5.325], [6.02, 1.158, -5.325], [4.013, 4.634, -5.325], [4.013, 2.317, -4.506], [2.007, 5.793, -4.506], [0.0, 2.317, -4.506], [-2.007, 5.793, -4.506], [4.013, 2.317, -2.048], [2.007, 5.793, -2.048], [0.0, 2.317, -2.048], [-2.007, 5.793, -2.048], [-2.007, 3.476, -1.229], [-4.013, 6.951, -1.229], [2.007, 3.476, -1.229], [0.0, 6.951, -1.229], [6.02, 3.476, 1.229], [4.013, 6.951, 1.229], [2.007, 3.476, 1.229], [0.0, 6.951, 1.229], [0.0, 4.634, 2.048], [2.007, 1.158, 2.048], [4.013, 4.634, 2.048], [6.02, 1.158, 2.048], [0.0, 4.634, 4.506], [2.007, 1.158, 4.506], [4.013, 4.634, 4.506], [6.02, 1.158, 4.506], [2.007, 5.793, 5.325], [4.013, 2.317, 5.325], [-2.007, 5.793, 5.325], [0.0, 2.317, 5.325], [1.996, 5.781, 7.785], [4.038, 2.328, 7.793], [-0.044, 2.325, 7.794], [-2.016, 5.789, 7.805], [1.993, 3.45, 8.536], [4.006, 0.005, 8.604], [-0.022, 0.0, 8.607], [-2.021, 3.502, 8.71], [1.975, 3.415, 10.959], [-0.009, 6.851, 11.074], [3.973, 6.846, 11.076], [-2.04, 3.47, 11.231], [1.979, 1.116, 11.901], [5.994, 1.115, 11.985], [3.87, 4.547, 12.08], [0.065, 4.55, 12.069], [1.946, 4.463, 13.934], [2.023, 2.053, 14.203], [0.023, 6.811, 14.204], [3.944, 6.789, 14.216], [6.026, 2.196, 14.255], [-1.97, 5.341, 15.948], [-0.014, 3.131, 16.238], [4.021, 3.137, 16.226], [2.044, 5.416, 16.202], [1.952, 0.789, 16.261], [5.963, 0.82, 16.288], [-0.02, 6.611, 18.336], [3.995, 6.618, 18.345], [-2.09, 4.363, 18.247], [1.927, 4.307, 18.342], [6.067, 1.996, 18.37], [2.062, 1.96, 18.375], [4.001, 3.146, 20.455], [-0.014, 3.128, 20.462], [1.93, 0.828, 20.486], [5.942, 0.854, 20.478], [-1.958, 5.425, 20.435], [2.054, 5.454, 20.463], [3.999, 6.611, 22.593], [-0.012, 6.613, 22.594], [1.934, 4.31, 22.573], [-2.059, 4.316, 22.567], [2.046, 1.966, 22.604], [6.046, 1.966, 22.612]]}}, {"contact_face": "(0001)", "contact_strains_percent": [-3.9, -3.9], "area_angstrom2": 97.6, "formula": "Ga42Ge106Y31", "electron_barrier_eV": 0.39, "hole_barrier_eV": 0.26, "interface_energy_J_per_m2": 0.3, "rough_electron_barriers_at_the_semiconductors_upper_and_lower_faces_from_the_field_in_its_middle_eV": [0.53, 0.26], "depth_of_the_deepest_atom_whose_bonding_differs_from_the_bulks_angstrom": 4.2, "k_mesh": [4, 4, 1], "largest_force_eV_per_angstrom": 0.095, "relaxation_settled": true, "thickest_mixed_layer_angstrom": 1.7, "contact_atoms": 73, "contact_atoms_over_3.6_angstrom_from_the_semiconductors": 56, "structure_from_the_learned_potential": {"lattice_angstrom": [[-2.007, 10.427, 0.0], [-8.027, -6.951, 0.0], [2.816, -2.377, 40.158]], "species": ["Ga", "Ga", "Ga", "Ga", "Ga", "Ga", "Ga", "Ga", "Ga", "Ga", "Ga", "Ga", "Ga", "Ga", "Y", "Y", "Y", "Y", "Y", "Y", "Y", "Ge", "Ge", "Ge", "Ge", "Ge", "Ge", "Ge", "Ge", "Ge", "Ge", "Ge", "Y", "Ge", "Ge", "Ge", "Ge", "Ge", "Ge", "Ge", "Ge", "Ge", "Ge", "Ge", "Ge", "Ge", "Ge", "Ge", "Ge", "Ge", "Ge", "Ge", "Ge", "Ge", "Ge", "Ge", "Ge", "Ge", "Ge", "Ge", "Ge", "Ge", "Ge", "Ge", "Ge", "Ge", "Ge", "Ge", "Ge", "Ge", "Ge", "Ge", "Ge", "Ge", "Ge", "Ge", "Ge", "Ge", "Ge", "Ge", "Ge", "Ge", "Ge", "Ge", "Ge", "Ge", "Ge", "Ge", "Ge", "Ge", "Ge", "Ge", "Ge", "Ge", "Ge", "Ge", "Ge", "Ge", "Ge", "Ge", "Ge", "Ge", "Ge", "Ge", "Ge", "Ge", "Ge", "Ge", "Ge", "Ge", "Ge", "Ge", "Ge", "Ge", "Ge", "Ge", "Ge", "Y", "Y", "Ge", "Ge", "Ge", "Ge", "Ge", "Ge", "Ge", "Ge", "Ge", "Ge", "Ge", "Y", "Y", "Y", "Y", "Y", "Y", "Y", "Ga", "Ga", "Ga", "Ga", "Ga", "Ga", "Ga", "Ga", "Ga", "Ga", "Ga", "Ga", "Ga", "Ga", "Y", "Y", "Y", "Y", "Y", "Y", "Y", "Ga", "Ga", "Ga", "Ga", "Ga", "Ga", "Ga", "Ga", "Ga", "Ga", "Ga", "Ga", "Ga", "Ga", "Y", "Y", "Y", "Y", "Y", "Y", "Y"], "cartesian_positions_angstrom": [[-7.225, -5.47, -15.688], [-1.781, 7.942, -15.586], [-4.344, -1.823, -15.868], [-3.77, 2.143, -15.848], [-6.646, -1.467, -15.446], [-5.481, 6.439, -15.474], [-6.918, 4.606, -15.751], [-8.092, -3.298, -15.734], [-6.042, 2.47, -15.364], [-3.186, 6.098, -15.702], [-2.346, 3.945, -15.343], [-7.512, 0.68, -15.67], [-0.65, -0.329, -15.573], [-2.956, 0.002, -15.321], [-5.791, -3.637, -13.723], [-4.617, 4.295, -13.473], [-4.128, 8.207, -13.469], [-8.346, 2.899, -13.434], [-5.266, 0.304, -13.412], [-1.448, 1.832, -13.412], [-8.885, -1.216, -13.347], [-4.488, -2.019, -11.822], [-6.988, -5.262, -11.754], [-1.818, 7.99, -11.736], [-3.817, 2.167, -11.684], [-3.449, 6.088, -11.287], [-6.176, 2.846, -11.222], [-7.443, 0.497, -11.182], [-2.013, 3.894, -11.158], [-6.962, -2.701, -11.117], [-0.546, -0.152, -10.988], [-3.202, -0.103, -10.93], [-6.355, 5.807, -10.494], [-3.95, 6.85, -8.768], [-6.052, 3.383, -8.689], [-7.956, 0.084, -8.722], [-2.009, 3.533, -8.679], [-6.17, -3.34, -8.669], [-3.893, -0.01, -8.562], [-0.076, -0.027, -8.571], [-8.082, 4.645, -7.853], [-3.992, -2.352, -7.83], [-4.046, 4.595, -7.797], [-2.003, 8.074, -7.812], [-5.963, 1.123, -7.769], [-8.103, -2.202, -7.76], [-1.979, 1.237, -7.743], [-8.027, -2.317, -5.325], [-2.007, 8.11, -5.325], [-6.02, 1.158, -5.325], [-8.027, 4.634, -5.325], [-2.007, 1.158, -5.325], [-4.013, 4.634, -5.325], [-4.013, -2.317, -5.325], [-6.02, -1.158, -4.506], [-8.027, 2.317, -4.506], [-4.013, 2.317, -4.506], [-6.02, 5.793, -4.506], [-8.027, -4.634, -4.506], [-2.007, 5.793, -4.506], [-2.007, -1.158, -4.506], [-6.02, -1.158, -2.048], [-8.027, 2.317, -2.048], [-4.013, 2.317, -2.048], [-6.02, 5.793, -2.048], [-8.027, -4.634, -2.048], [-2.007, 5.793, -2.048], [-2.007, -1.158, -2.048], [-4.013, 0.0, -1.229], [-6.02, 3.476, -1.229], [-2.007, 3.476, -1.229], [-4.013, 6.951, -1.229], [-6.02, -3.476, -1.229], [-8.027, 0.0, -1.229], [-2.007, 10.427, -1.229], [-4.013, 0.0, 1.229], [-6.02, 3.476, 1.229], [-2.007, 3.476, 1.229], [-4.013, 6.951, 1.229], [-6.02, -3.476, 1.229], [-8.027, 0.0, 1.229], [0.0, 0.0, 1.229], [-2.007, 1.158, 2.048], [-4.013, 4.634, 2.048], [-8.027, -2.317, 2.048], [-2.007, 8.11, 2.048], [-4.013, -2.317, 2.048], [-6.02, 1.158, 2.048], [-8.027, 4.634, 2.048], [-2.007, 1.158, 4.506], [-4.013, 4.634, 4.506], [-8.027, -2.317, 4.506], [-2.007, 8.11, 4.506], [-4.013, -2.317, 4.506], [-6.02, 1.158, 4.506], [-8.027, 4.634, 4.506], [-8.027, -4.634, 5.325], [-2.007, 5.793, 5.325], [-6.02, -1.158, 5.325], [-8.027, 2.317, 5.325], [-2.007, -1.158, 5.325], [-4.013, 2.317, 5.325], [-6.02, 5.793, 5.325], [-3.949, 2.32, 7.711], [-6.013, 5.848, 7.741], [-7.968, -4.639, 7.764], [-8.041, 2.385, 7.79], [-2.05, -1.236, 7.84], [-1.94, 5.807, 7.853], [-5.989, -1.152, 7.852], [-6.019, 3.529, 8.582], [-0.091, -0.004, 8.635], [-7.96, 0.112, 8.668], [-1.847, 3.498, 8.732], [-6.024, -3.459, 8.753], [-3.993, 6.841, 8.782], [-3.985, -0.029, 8.828], [-4.128, 2.46, 10.54], [-6.712, 5.434, 10.804], [-8.59, -3.218, 11.094], [-0.72, -0.171, 11.104], [-7.779, 0.697, 11.161], [-3.851, 6.274, 11.403], [-3.233, -0.034, 11.686], [-4.638, -2.164, 11.654], [-2.103, 8.012, 11.992], [-6.99, -1.489, 12.026], [-7.422, -5.21, 12.031], [-6.495, 2.649, 12.107], [-2.685, 4.215, 12.242], [-5.497, 0.402, 13.758], [-1.819, 1.916, 13.767], [-2.451, -2.115, 13.826], [-8.737, 2.971, 13.837], [-4.967, 4.333, 13.913], [-1.184, 5.936, 13.924], [-6.14, -3.5, 14.002], [-0.962, -0.247, 15.723], [-4.103, 2.231, 15.766], [-7.816, 0.787, 15.764], [-3.527, 6.221, 15.787], [-8.443, -3.216, 15.813], [-7.277, 4.721, 15.815], [-4.696, -1.708, 15.857], [-5.829, 6.553, 16.164], [-3.24, 0.092, 16.185], [-6.997, -1.385, 16.254], [-7.571, -5.37, 16.248], [-2.094, 8.043, 16.247], [-6.388, 2.583, 16.259], [-2.699, 4.063, 16.274], [-1.254, 5.895, 18.151], [-5.54, 0.432, 18.144], [-8.702, 2.91, 18.143], [-1.829, 1.907, 18.141], [-4.982, 4.416, 18.15], [-6.114, -3.55, 18.147], [-2.392, -2.054, 18.139], [-2.676, 4.073, 20.491], [-3.542, 6.223, 20.09], [-6.983, -1.396, 20.472], [-7.846, 0.758, 20.113], [-2.113, 8.043, 20.498], [-0.959, -0.235, 20.076], [-3.25, 0.101, 20.484], [-4.113, 2.253, 20.101], [-6.41, 2.576, 20.472], [-7.272, 4.731, 20.108], [-7.558, -5.366, 20.498], [-8.415, -3.218, 20.095], [-5.837, 6.556, 20.478], [-4.687, -1.718, 20.105], [-1.234, 5.901, 22.43], [-5.548, 0.414, 22.425], [-8.716, 2.907, 22.428], [-1.814, 1.917, 22.427], [-4.977, 4.407, 22.399], [-6.122, -3.539, 22.435], [-2.406, -2.04, 22.431]]}, "structure_relaxed_in_r2scan": {"lattice_angstrom": [[-2.007, 10.427, 0.0], [-8.027, -6.951, 0.0], [2.818, -2.373, 40.012]], "species": ["Ga", "Ga", "Ga", "Ga", "Ga", "Ga", "Ga", "Ga", "Ga", "Ga", "Ga", "Ga", "Ga", "Ga", "Y", "Y", "Y", "Y", "Y", "Y", "Y", "Ge", "Ge", "Ge", "Ge", "Ge", "Ge", "Ge", "Ge", "Ge", "Ge", "Ge", "Y", "Ge", "Ge", "Ge", "Ge", "Ge", "Ge", "Ge", "Ge", "Ge", "Ge", "Ge", "Ge", "Ge", "Ge", "Ge", "Ge", "Ge", "Ge", "Ge", "Ge", "Ge", "Ge", "Ge", "Ge", "Ge", "Ge", "Ge", "Ge", "Ge", "Ge", "Ge", "Ge", "Ge", "Ge", "Ge", "Ge", "Ge", "Ge", "Ge", "Ge", "Ge", "Ge", "Ge", "Ge", "Ge", "Ge", "Ge", "Ge", "Ge", "Ge", "Ge", "Ge", "Ge", "Ge", "Ge", "Ge", "Ge", "Ge", "Ge", "Ge", "Ge", "Ge", "Ge", "Ge", "Ge", "Ge", "Ge", "Ge", "Ge", "Ge", "Ge", "Ge", "Ge", "Ge", "Ge", "Ge", "Ge", "Ge", "Ge", "Ge", "Ge", "Ge", "Ge", "Ge", "Y", "Y", "Ge", "Ge", "Ge", "Ge", "Ge", "Ge", "Ge", "Ge", "Ge", "Ge", "Ge", "Y", "Y", "Y", "Y", "Y", "Y", "Y", "Ga", "Ga", "Ga", "Ga", "Ga", "Ga", "Ga", "Ga", "Ga", "Ga", "Ga", "Ga", "Ga", "Ga", "Y", "Y", "Y", "Y", "Y", "Y", "Y", "Ga", "Ga", "Ga", "Ga", "Ga", "Ga", "Ga", "Ga", "Ga", "Ga", "Ga", "Ga", "Ga", "Ga", "Y", "Y", "Y", "Y", "Y", "Y", "Y"], "cartesian_positions_angstrom": [[-7.239, -5.467, -15.742], [-1.794, 7.943, -15.702], [-4.362, -1.826, -15.69], [-3.792, 2.141, -15.614], [-6.675, -1.476, -15.624], [-5.479, 6.432, -15.636], [-6.936, 4.612, -15.498], [-8.111, -3.31, -15.467], [-6.088, 2.46, -15.542], [-3.187, 6.118, -15.351], [-2.366, 3.963, -15.526], [-7.543, 0.66, -15.37], [-0.635, -0.333, -15.38], [-2.938, -0.006, -15.429], [-5.794, -3.634, -13.699], [-4.641, 4.295, -13.402], [-4.135, 8.218, -13.414], [-8.384, 2.887, -13.369], [-5.246, 0.306, -13.383], [-1.499, 1.83, -13.354], [-8.878, -1.215, -13.262], [-4.549, -2.026, -11.78], [-6.976, -5.242, -11.737], [-1.844, 8.004, -11.671], [-3.883, 2.172, -11.61], [-3.474, 6.132, -11.199], [-6.23, 2.846, -11.158], [-7.46, 0.512, -11.12], [-2.102, 3.915, -11.129], [-6.939, -2.736, -11.025], [-0.562, -0.118, -10.983], [-3.204, -0.114, -10.948], [-6.381, 5.822, -10.431], [-3.944, 6.853, -8.716], [-6.055, 3.375, -8.65], [-7.96, 0.1, -8.692], [-2.027, 3.53, -8.675], [-6.173, -3.354, -8.585], [-3.899, -0.007, -8.577], [-0.08, -0.016, -8.57], [-8.081, 4.63, -7.834], [-3.989, -2.346, -7.827], [-4.043, 4.592, -7.788], [-1.991, 8.094, -7.8], [-5.966, 1.114, -7.76], [-8.124, -2.195, -7.765], [-1.984, 1.231, -7.745], [-8.027, -2.317, -5.325], [-2.007, 8.11, -5.325], [-6.02, 1.158, -5.325], [-8.027, 4.634, -5.325], [-2.007, 1.158, -5.325], [-4.013, 4.634, -5.325], [-4.013, -2.317, -5.325], [-6.02, -1.158, -4.506], [-8.027, 2.317, -4.506], [-4.013, 2.317, -4.506], [-6.02, 5.793, -4.506], [-8.027, -4.634, -4.506], [-2.007, 5.793, -4.506], [-2.007, -1.158, -4.506], [-6.02, -1.158, -2.048], [-8.027, 2.317, -2.048], [-4.013, 2.317, -2.048], [-6.02, 5.793, -2.048], [-8.027, -4.634, -2.048], [-2.007, 5.793, -2.048], [-2.007, -1.158, -2.048], [-4.013, 0.0, -1.229], [-6.02, 3.476, -1.229], [-2.007, 3.476, -1.229], [-4.013, 6.951, -1.229], [-6.02, -3.476, -1.229], [-8.027, 0.0, -1.229], [-2.007, 10.427, -1.229], [-4.013, 0.0, 1.229], [-6.02, 3.476, 1.229], [-2.007, 3.476, 1.229], [-4.013, 6.951, 1.229], [-6.02, -3.476, 1.229], [-8.027, 0.0, 1.229], [0.0, 0.0, 1.229], [-2.007, 1.158, 2.048], [-4.013, 4.634, 2.048], [-8.027, -2.317, 2.048], [-2.007, 8.11, 2.048], [-4.013, -2.317, 2.048], [-6.02, 1.158, 2.048], [-8.027, 4.634, 2.048], [-2.007, 1.158, 4.506], [-4.013, 4.634, 4.506], [-8.027, -2.317, 4.506], [-2.007, 8.11, 4.506], [-4.013, -2.317, 4.506], [-6.02, 1.158, 4.506], [-8.027, 4.634, 4.506], [-8.027, -4.634, 5.325], [-2.007, 5.793, 5.325], [-6.02, -1.158, 5.325], [-8.027, 2.317, 5.325], [-2.007, -1.158, 5.325], [-4.013, 2.317, 5.325], [-6.02, 5.793, 5.325], [-3.962, 2.323, 7.7], [-6.042, 5.844, 7.737], [-7.985, -4.645, 7.757], [-8.009, 2.363, 7.792], [-2.031, -1.239, 7.825], [-1.953, 5.786, 7.844], [-5.979, -1.181, 7.864], [-5.994, 3.532, 8.562], [-0.066, -0.022, 8.589], [-7.956, 0.083, 8.651], [-1.876, 3.475, 8.699], [-6.061, -3.478, 8.783], [-3.996, 6.833, 8.746], [-3.951, -0.023, 8.772], [-4.139, 2.479, 10.538], [-6.67, 5.449, 10.794], [-8.596, -3.208, 11.062], [-0.704, -0.162, 11.039], [-7.779, 0.724, 11.118], [-3.829, 6.316, 11.36], [-3.249, -0.046, 11.555], [-4.663, -2.146, 11.765], [-2.102, 8.039, 11.942], [-7.012, -1.461, 12.029], [-7.415, -5.196, 12.008], [-6.474, 2.64, 12.135], [-2.701, 4.233, 12.222], [-5.491, 0.384, 13.761], [-1.824, 1.935, 13.751], [-2.462, -2.132, 13.807], [-8.763, 2.974, 13.809], [-4.981, 4.342, 13.92], [-1.21, 5.96, 13.887], [-6.184, -3.472, 13.999], [-0.968, -0.237, 15.764], [-4.12, 2.251, 15.805], [-7.836, 0.798, 15.789], [-3.533, 6.236, 15.821], [-8.466, -3.205, 15.83], [-7.302, 4.722, 15.849], [-4.706, -1.715, 16.006], [-5.849, 6.548, 16.019], [-3.26, 0.093, 15.989], [-7.018, -1.372, 16.176], [-7.59, -5.354, 16.209], [-2.11, 8.059, 16.212], [-6.41, 2.588, 16.229], [-2.716, 4.079, 16.263], [-1.254, 5.913, 18.111], [-5.553, 0.437, 18.105], [-8.722, 2.918, 18.119], [-1.848, 1.896, 18.089], [-5.014, 4.429, 18.112], [-6.134, -3.542, 18.111], [-2.418, -2.045, 18.095], [-2.698, 4.078, 20.112], [-3.555, 6.228, 20.317], [-6.999, -1.388, 20.146], [-7.856, 0.769, 20.298], [-2.133, 8.052, 20.17], [-0.976, -0.224, 20.3], [-3.27, 0.1, 20.123], [-4.121, 2.254, 20.313], [-6.421, 2.588, 20.151], [-7.286, 4.742, 20.315], [-7.578, -5.353, 20.17], [-8.437, -3.204, 20.324], [-5.85, 6.565, 20.121], [-4.704, -1.717, 20.332], [-1.241, 5.918, 22.356], [-5.559, 0.423, 22.362], [-8.721, 2.9, 22.361], [-1.832, 1.922, 22.363], [-4.991, 4.402, 22.331], [-6.146, -3.537, 22.366], [-2.425, -2.04, 22.359]]}}], "notes_on_the_results": {"notes": ["at electron barriers under 0.28 eV the Fermi level is inside r²SCAN's own conduction band, whose electrons may hold the barrier up", "at hole barriers under 0.02 eV the Fermi level is inside r²SCAN's own valence band, whose holes may hold the barrier up", "in 2 of its 3 cells the two crystals have mixed, so the interface isn't abrupt: the barrier there is that of the mixed layer found, and not of the contact's own crystal and face, and the interface energy includes the heat of that reaction, as far as this thin cell and short search let it go", "the search could add or remove atoms at the chemical potentials given, as if from a reservoir, and the interface energy includes what that gained; had the two crystals been their only source, with pure elements left over, the same cells would give 0.88 J/m², or less if those elements reacted in turn"]}, "run_times": ["structure search with the learned potential PET-MAD, 3 runs (78 to 179 atoms): 337 to 602 s each on 16 vCPUs (AMD EPYC).", "r²SCAN relaxation in our DFT code, 2 runs (78 to 103 atoms): 81 to 93 s each on 16 vCPUs (AMD EPYC, Intel Xeon).", "r²SCAN single point in our DFT code (78 atoms): 199 s on 16 vCPUs (AMD EPYC).", "r²SCAN single point in our DFT code (103 atoms): 123 s on 16 vCPUs (AMD EPYC).", "r²SCAN relaxation in our DFT code (179 atoms): 430 s on 60 vCPUs (Intel Xeon).", "r²SCAN single point in our DFT code (179 atoms): 201 s on 60 vCPUs (AMD EPYC)."]}